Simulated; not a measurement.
{"formula": "BaP4Te2", "space_group": "Pnma", "property": "band gap under pressure", "method": {"name": "r²SCAN+rVV10, from cells of slightly less and more volume with the shape and atoms relaxed, at 0 K", "program": "dft", "known_error": "In our tests of r²SCAN on nine mostly stiff crystals without moments, the gap's dE/d ln V was on average 1.0 eV from the measured one and its dE/dP 7 meV per GPa, though a soft crystal's error per GPa can be many times that."}, "notes": ["The slopes leave out spin–orbit coupling, which can change them.", "The remaining notes are on the crystal's structure and ground state.", "The gap in r²SCAN+rVV10 is typically 20 to 30% too narrow, by our tests."], "structure": {"cell": {"a": 16.564, "b": 6.498, "c": 7.095}, "sites": [["Ba", "4c", 0.1621, 0.25, 0.1003], ["P", "4c", 0.0967, 0.25, 0.6659], ["P", "4c", 0.3785, 0.25, 0.1206], ["P", "8d", 0.0651, 0.0063, 0.4619], ["Te", "4c", 0.2473, 0.25, 0.5952], ["Te", "4c", 0.4373, 0.25, 0.4404]], "relaxed_in": "r²SCAN+rVV10", "starting_structure": "a measured one from the Crystallography Open Database"}, "values": {"gap_slope_with_pressure_meV_per_GPa": -91.9, "gap_slope_with_log_volume_eV": 3.07, "least_direct_gap_slope_with_log_volume_eV": 2.52, "hydrostatic_bulk_modulus_GPa": 33.5}, "ground_state": {"method": "r²SCAN+rVV10", "program": "dft", "energy_above_hull_meV_per_atom": 0, "band_gap_eV": 1.3, "band_gap_with_spin_orbit_eV": 1.26, "magnetic_order": "none"}, "notes_on_the_results": {"notes": ["With 2% less and more volume (steps of 0.02 in ln V), and the shape and atoms relaxed, the pressure changes by +0.71 and −0.63 GPa, which is a bulk modulus of 33.5 GPa. Each 1% of volume changes a by 0.35%, b by 0.16% and c by 0.49%.", "The r²SCAN+rVV10 gap changes by −62 meV when squeezed and by +61 meV when stretched, so dE/d ln V is 3.07 eV and dE/dP is −91.9 meV per GPa.", "The least direct gap changes by −51 meV when squeezed and by +50 meV when stretched, so its dE/d ln V is 2.52 eV and its dE/dP is −75.2 meV per GPa."]}, "run_times": {"this_property": ["r²SCAN+rVV10 relaxation in a fixed cell, 6 runs (28 atoms, 60 k-points): from 34 s (4 steps) to 97 s (8 steps) on 16 vCPUs (AMD EPYC), summing to 5.5 min.", "r²SCAN+rVV10 single point with band energies, 3 runs (28 atoms, 18 k-points, bands at 27 k-points): 17 to 22 s each on 16 vCPUs (AMD EPYC), summing to 60 s.", "Together these used 1.7 vCPU-hours."]}}